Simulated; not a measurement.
{"formula": "LiClO4", "space_group": "Pnma", "property": "relaxed structure and ground state", "method": {"name": "revPBE", "program": "dft", "in_general": "The crystal is relaxed with density functional theory in a plane-wave PAW code, using revPBE, a GGA functional, with spin. DFT starts from a learned potential's guess (PET-MAD or PET-OMat) where that lies near the starting structure, and from the starting structure too where the guess goes far. A few collinear magnetic orders are tried wherever a moment survives, and the relaxation keeps the starting symmetry unless such an order lowers it. All this is at 0 K, for perfectly ordered crystals, without zero-point energy, spin–orbit coupling, a Hubbard U or long-range dispersion forces."}, "structure": {"cell": {"a": 8.938, "b": 7.374, "c": 5.109}, "sites": [["Li", "4a", 0, 0, 0], ["Cl", "4c", 0.1804, 0.25, 0.4405], ["O", "4c", 0.1193, 0.25, 0.7058], ["O", "4c", 0.3459, 0.25, 0.4507], ["O", "8d", 0.1319, 0.0864, 0.302]], "relaxed_in": "revPBE", "starting_structure": "a measured one from the Crystallography Open Database", "before_relaxation": {"space_group": "Pnma", "cell": {"a": 8.657, "b": 6.913, "c": 4.832}, "sites": [["Li", "4a", 0, 0, 0], ["Cl", "4c", 0.1826, 0.25, 0.4581], ["O", "4c", 0.129, 0.25, 0.7395], ["O", "4c", 0.3499, 0.25, 0.4533], ["O", "8d", 0.1291, 0.0793, 0.3211]]}}, "values": {"volume_Å3_per_atom": 14.03, "density_g_per_cm3": 2.1, "formation_energy_eV_per_atom": -0.409, "band_gap_eV": 5.7, "least_direct_gap_eV": 5.7, "magnetic_order": "none"}, "measured": ["Measured at an unlisted temperature: a = 8.657 Å, b = 6.913 Å and c = 4.832 Å (Wickleder, Zeitschrift für anorganische und allgemeine Chemie 629, 1466, 2003; COD 1536552). The relaxed volume is 16.4% larger. In the measured cell, the relaxed fractional coordinates put every atom within 0.19 Å of its measured place. One Cl atom's 4 nearest O in the measured crystal lie at a mean of 1.44 Å, and in the relaxed one the same atoms lie at a mean of 1.47 Å. Either the calculation or the measurement may be at fault, since published coordinates are often much less sure than the cell."], "notes_on_the_results": {"notes": ["Relaxed LiClO₄: space group Pnma, 24 atoms in the primitive cell, 14.03 Å³ per atom, 2.10 g/cm³", "Neighbours: Li has 6 O (2 at 2.04, 2 at 2.31 and 2 at 2.61 Å, the nearest two 180° apart) [LiO₆ octahedron, uneven bonds, angles 75 to 105°]. Cl has 4 O (3 at 1.46 and 1 at 1.48 Å). O1 has 1 Cl at 1.46 Å and 2 Li at 2.61 Å. O2 has 1 Cl at 1.48 Å and 2 Li at 2.31 Å. O3 has 1 Cl at 1.46 Å and 1 Li at 2.04 Å. The shortest Li–Li distance is 3.69 Å.", "Formation energy: −0.409 eV per atom, from bcc Li (space group Im-3m), Cl₂ molecules and O₂ molecules.", "Magnetism: no moments survive from a start with parallel spins.", "Band gap (revPBE): 5.70 eV, direct, at Γ."]}, "run_times": {"this_calculation": ["The learned potential PET-MAD, first guess at the structure, which DFT may not use (24 atoms): 15 s on 4 vCPUs (AMD EPYC).", "revPBE single point, 2 runs (24 atoms): 17 s (36 k-points, spin-polarised) and 18 s (120 k-points) on 4 vCPUs (Intel Xeon).", "revPBE relaxation (24 atoms, 36 k-points, 9 steps): 31 s on 4 vCPUs (Intel Xeon).", "revPBE relaxation (24 atoms, 45 k-points, 2 steps): 9 s on 16 vCPUs (AMD EPYC).", "revPBE single point with band energies (24 atoms, 45 k-points, bands at 55 k-points): 9 s on 16 vCPUs (Intel Xeon).", "revPBE single point with band energies (24 atoms, 45 k-points, bands at 12 k-points): 13 s on 4 vCPUs (Intel Xeon).", "Together these used 11 vCPU-minutes."]}}